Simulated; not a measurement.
{"series": "Wet etching by H₂SO₄, with 3 further water molecules: Si(NH₂)₃ bound to N", "what_changes": "the group that leaves", "about": "These values are gathered from the members' own records, and the series may have further members that aren't given here. A pair of members is compared in the methods that have both. The methods disagree on it if two put it in opposite orders, each by more than any stated margin, and it's otherwise too close to tell if one is within that margin. Signs are counted likewise. A percentage is null where the mean size is within the margin. Agreement between methods doesn't show that they're right.", "quantities": [{"quantity": "the free-energy barrier at 25 °C, in kJ/mol, as the largest rise from the separate reactants, their complex or an intermediate", "methods_and_checks": ["Each cluster is a free molecule, whose name gives the bond that breaks after a dash, or as atoms 1 and 2 of its SMILES, and one step's rate isn't a film's etch rate. The functionals' values are def2-TZVPD single points by PySCF 2.15.1, in SMD water unless another continuum is named, on B3LYP-D4's structures, which a learned potential proposed, and with B3LYP-D4's vibrations. Any CCSD(T) is Psi4 1.11's DLPNO, with MP2's correction to the basis limit and ωB97M-V's solvation. The separate reactants are the cluster alone, and the etchant with its waters, each at 1 mol/L but for water, which is pure. Every method's barrier is along the path whose top is the lowest found by ωB97M-V, though it may start from a minimum beside that path, and every method's highest free energy is on that same path, which needn't be the lowest by the other methods. These calculations missed their check against measurements. ωB97M-V's barriers are 13 kJ/mol (17%) off on average for molecules in water, and order 49 of 53 clearly different pairs rightly, but its differences are about as far off as the measured ones are large. Against films' etch rates it's 27 kJ/mol (30%) off for Si, Ge and their compounds, and 44 (54%) too low for metals' oxides. It orders only 24 of 35 clear pairs of films rightly, and wrongly makes nitride faster than silica in dilute HF, and Ge slower than Si in H₂O₂.", "The etchant's parts start together, and the cost of bringing them together from a dilute bath is left out."]}, {"quantity": "the path's highest free energy above the separate reactants at 25 °C, in kJ/mol", "methods_and_checks": ["Each cluster is a free molecule, whose name gives the bond that breaks after a dash, or as atoms 1 and 2 of its SMILES, and one step's rate isn't a film's etch rate. The functionals' values are def2-TZVPD single points by PySCF 2.15.1, in SMD water unless another continuum is named, on B3LYP-D4's structures, which a learned potential proposed, and with B3LYP-D4's vibrations. Any CCSD(T) is Psi4 1.11's DLPNO, with MP2's correction to the basis limit and ωB97M-V's solvation. The separate reactants are the cluster alone, and the etchant with its waters, each at 1 mol/L but for water, which is pure. Every method's barrier is along the path whose top is the lowest found by ωB97M-V, though it may start from a minimum beside that path, and every method's highest free energy is on that same path, which needn't be the lowest by the other methods. These calculations missed their check against measurements. ωB97M-V's barriers are 13 kJ/mol (17%) off on average for molecules in water, and order 49 of 53 clearly different pairs rightly, but its differences are about as far off as the measured ones are large. Against films' etch rates it's 27 kJ/mol (30%) off for Si, Ge and their compounds, and 44 (54%) too low for metals' oxides. It orders only 24 of 35 clear pairs of films rightly, and wrongly makes nitride faster than silica in dilute HF, and Ge slower than Si in H₂O₂.", "The etchant's parts start together, and the cost of bringing them together from a dilute bath is left out."], "members": [{"member": "Si(NH₂)₃–NH₂", "ωB97M-V": -35.8, "PBE0-D3(BJ)": -34.9, "r²SCAN-D4": -33.6, "LC-ωPBE-D3(BJ)": -39.4, "ωB97M-V in C-PCM": -41.6}, {"member": "Si(NH₂)₃–NHSiH₃", "ωB97M-V": -33.8, "PBE0-D3(BJ)": -38.0, "r²SCAN-D4": -34.5, "LC-ωPBE-D3(BJ)": -41.5, "ωB97M-V in C-PCM": -33.8}, {"member": "Si(NH₂)₃–N(SiH₃)₂", "ωB97M-V": -16.2, "PBE0-D3(BJ)": -18.0, "r²SCAN-D4": -15.3, "LC-ωPBE-D3(BJ)": -23.3}]}, {"quantity": "the free energy of the whole reaction with the neutral reagent, between separate molecules with no explicit water at 25 °C, in kJ/mol", "methods_and_checks": ["Each cluster is a free molecule, whose name gives the bond that breaks after a dash, or as atoms 1 and 2 of its SMILES, and one step's rate isn't a film's etch rate. The functionals' values are def2-TZVPD single points by PySCF 2.15.1, in SMD water unless another continuum is named, on B3LYP-D4's structures, which a learned potential proposed, and with B3LYP-D4's vibrations. Any CCSD(T) is Psi4 1.11's DLPNO, with MP2's correction to the basis limit and ωB97M-V's solvation. The separate reactants are the cluster alone, and the etchant with its waters, each at 1 mol/L but for water, which is pure.", "Against eight measured equilibria, ωB97M-V's net reactions are 28 kJ/mol (109%) too favourable for the four in which HF replaces a borate's OH, and 6 (47%) off on average for the rest."], "members": [{"member": "Si(NH₂)₃–NH₂", "note": "The form of N[Si](N)(N)OS(=O)(=O)O that is used has NH₃(Si) and O(S) in place of the named form's NH₂(Si) and OH(S), since none was found that is clearly lower by ωB97M-V.", "ωB97M-V": -129.5, "PBE0-D3(BJ)": -130.3, "r²SCAN-D4": -133.1, "LC-ωPBE-D3(BJ)": -135.4, "CCSD(T)": -128.8, "ωB97M-V in C-PCM": -120.3}, {"member": "Si(NH₂)₃–NHSiH₃", "note": "The form of N[Si](N)(N)OS(=O)(=O)O that is used has NH₃(Si) and O(S) in place of the named form's NH₂(Si) and OH(S), since none was found that is clearly lower by ωB97M-V.", "ωB97M-V": -118.3, "PBE0-D3(BJ)": -118.1, "r²SCAN-D4": -121.5, "LC-ωPBE-D3(BJ)": -122.7, "CCSD(T)": -116.5, "ωB97M-V in C-PCM": -108.8}, {"member": "Si(NH₂)₃–N(SiH₃)₂", "note": "The form of N[Si](N)(N)OS(=O)(=O)O that is used has NH₃(Si) and O(S) in place of the named form's NH₂(Si) and OH(S), since none was found that is clearly lower by ωB97M-V.", "ωB97M-V": -118.1, "PBE0-D3(BJ)": -117.4, "r²SCAN-D4": -122.5, "LC-ωPBE-D3(BJ)": -120.1, "CCSD(T)": -118.1, "ωB97M-V in C-PCM": -108.7}], "agreement": {"margin": 4.0, "all methods": {"on_each_member's_sign": {"agree": 3, "disagree": 0}, "on_each_pair's_order": {"agree": 2, "disagree": 0, "too_close_to_tell": 1}}, "PBE0-D3(BJ) against ωB97M-V": {"on_each_member's_sign": {"agree": 3, "disagree": 0}, "on_each_pair's_order": {"agree": 2, "disagree": 0, "too_close_to_tell": 1}, "mean_difference": 0.0333, "mean_absolute_difference_as_percent_of_the_mean_size": 0.5, "mean_absolute_difference_in_changes_between_members_as_percent_of_their_mean_size": 13.2}, "r²SCAN-D4 against ωB97M-V": {"on_each_member's_sign": {"agree": 3, "disagree": 0}, "on_each_pair's_order": {"agree": 2, "disagree": 0, "too_close_to_tell": 1}, "mean_difference": -3.73, "mean_absolute_difference_as_percent_of_the_mean_size": 3.1, "mean_absolute_difference_in_changes_between_members_as_percent_of_their_mean_size": 10.5}, "LC-ωPBE-D3(BJ) against ωB97M-V": {"on_each_member's_sign": {"agree": 3, "disagree": 0}, "on_each_pair's_order": {"agree": 2, "disagree": 0, "too_close_to_tell": 1}, "mean_difference": -4.1, "mean_absolute_difference_as_percent_of_the_mean_size": 3.4, "mean_absolute_difference_in_changes_between_members_as_percent_of_their_mean_size": 34.2}, "CCSD(T) against ωB97M-V": {"on_each_member's_sign": {"agree": 3, "disagree": 0}, "on_each_pair's_order": {"agree": 2, "disagree": 0, "too_close_to_tell": 1}, "mean_difference": 0.833, "mean_absolute_difference_as_percent_of_the_mean_size": 0.7, "mean_absolute_difference_in_changes_between_members_as_percent_of_their_mean_size": 15.8}, "ωB97M-V in C-PCM against ωB97M-V": {"on_each_member's_sign": {"agree": 3, "disagree": 0}, "on_each_pair's_order": {"agree": 2, "disagree": 0, "too_close_to_tell": 1}, "mean_difference": 9.37, "mean_absolute_difference_as_percent_of_the_mean_size": 7.7, "mean_absolute_difference_in_changes_between_members_as_percent_of_their_mean_size": 2.6}}}]}